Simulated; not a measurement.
{"series": "Core-level shifts of the host's atoms around a guest on a site of P next to Si on a site of Ga in zinc-blende GaP", "what_changes": "the guest and the charge, and with them at times the shape or the kind of site", "about": "These values are gathered from the members' own records, and the series may have further members that aren't given here. A pair of members is compared in the methods that have both. The methods disagree on it if two put it in opposite orders, each by more than any stated margin, and it's otherwise too close to tell if one is within that margin. Signs are counted likewise. A percentage is null where the mean size is within the margin. Agreement between methods doesn't show that they're right.", "quantities": [{"quantity": "the Ga 2p shift of the defect's own Ga, or else of the one whose bonds it changes most, or if our count of bonds finds none, of the one within 5.5 Å that has the largest initial-state shift, against its own site in the perfect crystal (or, if it's on none, the mean of the sites), in eV", "methods_and_checks": ["Each is a ΔSCF shift in VASP, with a whole core hole, on r²SCAN's structure in a cell of 216 sites, and is positive for a higher binding energy. A small v is a vacancy. This method missed its lab check: r²SCAN's shifts of hosts' atoms were a mean 56% off those measured for the same bonds at surfaces, at interfaces and in films, mostly too large at charged defects and too small at neutral ones, and its shifts of guests were 89% off. That of Si–H in silicon had the wrong sign, and no metal's line was checked. With one k-point, atoms that should be alike beside a deep defect in silicon can differ in their places and shifts, and the most shifted of them is the one given. This host has shown the same error."], "members": [{"member": "N_P–Si_Ga(-1)", "note": "The Ga is on or near a site of its own, 2.0 Å from the nearest part of the defect, and has 1 N at 1.95 Å and 3 P at 2.35 to 2.42 Å.", "r²SCAN": -0.22, "HSE06": -0.22, "PBEsol": -0.21}, {"member": "O_P–Si_Ga(0)", "note": "The Ga is on or near a site of its own, 2.0 Å from the nearest part of the defect, and has 1 O at 1.97 Å and 3 P at 2.33 to 2.45 Å. r²SCAN gives the Ga with one O at GaAs's neutral interstitial O a 2p shift of −0.21 eV, but the 3d shifts measured at oxidised GaAs have the other sign, at +0.45 and +1.0 eV (Landgren 1984, 10.1116/1.582823). That isn't in the lab check's score, as the number of O on those Ga is unsure.", "r²SCAN": 0.39, "HSE06": 0.4, "PBEsol": 0.33}], "agreement": {"margin": 0.1, "all methods": {"on_each_member's_sign": {"agree": 2, "disagree": 0}, "on_each_pair's_order": {"agree": 1, "disagree": 0}}, "HSE06 against r²SCAN": {"on_each_member's_sign": {"agree": 2, "disagree": 0}, "on_each_pair's_order": {"agree": 1, "disagree": 0}, "mean_difference": 0.005, "mean_absolute_difference_as_percent_of_the_mean_size": 1.6, "mean_absolute_difference_in_changes_between_members_as_percent_of_their_mean_size": 1.6}, "PBEsol against r²SCAN": {"on_each_member's_sign": {"agree": 2, "disagree": 0}, "on_each_pair's_order": {"agree": 1, "disagree": 0}, "mean_difference": -0.025, "mean_absolute_difference_as_percent_of_the_mean_size": 11.5, "mean_absolute_difference_in_changes_between_members_as_percent_of_their_mean_size": 11.5}}}]}